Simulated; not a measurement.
{"formula": "Mo6Fe7", "space_group": "R-3m", "property": "altermagnetism and spin splitting", "method": {"name": "r²SCAN", "program": "dft", "known_error": "Its classing of a given order agreed with a second analysis for all 137 antiferromagnets in our tests, so it is as sure as the calculated order and structure."}, "notes": ["In the calculated order, spins are parallel out to 4.21 Å, and opposed in all of the Fe2–Fe2 pairs at 4.71 Å and in none of the Fe1–Fe1 pairs at 4.79 Å. An element's sites are numbered as they come in the structure. The real crystal's pattern can be another.", "The remaining notes are on the crystal's structure and ground state.", "r²SCAN puts the magnetic metals Cr, Fe and Co too low in energy beside many of their compounds, so one that has been made can seem unstable, most of all where that element is among its competing phases.", "r²SCAN can give a metal moments that are too large, or that the real one lacks, and can choose the wrong order."], "structure": {"cell": {"a": 4.793, "c": 26.052}, "sites": [["Mo", "6c", 0, 0, 0.1682], ["Mo", "6c", 0, 0, 0.3499], ["Mo", "6c", 0, 0, 0.4537], ["Fe", "3a", 0, 0, 0], ["Fe", "18h", 0.1656, 0.8344, 0.7429]], "relaxed_in": "r²SCAN", "starting_structure": "a calculated one from the Materials Project"}, "values": {"is_altermagnet": false, "largest_spin_moment_within_a_sphere_μB": 2.71}, "ground_state": {"method": "r²SCAN", "program": "dft", "energy_above_hull_meV_per_atom": 129, "magnetic_order": "antiferromagnetic"}, "notes_on_the_results": {"notes": ["It isn't an altermagnet, since a translation takes one spin's atoms to the other's, which makes the two spins' bands the same at every k-point. None of the orders that were searched is one."]}}